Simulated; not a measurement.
{"formula": "BiCuOSe", "space_group": "P4/nmm", "property": "the gap in a hybrid made for molecules, with unscreened exchange at long range", "method": {"name": "a long-range corrected hybrid, starting from the crystal as relaxed in r²SCAN", "program": "dft", "settings": {"hybrid": "CAM-B3LYP"}, "run_in": "CAM-B3LYP", "as_run": ["The DFT code calculated the crystal as relaxed in r²SCAN, with no atom moved, in CAM-B3LYP, which has 19% exact exchange at short range and 65% at long range, with parameters fitted to molecules."], "in_general": "CAM-B3LYP (Yanai et al., 2004) and LC-ωPBE (Vydrov and Scuseria, 2006) lack a crystal's screening. Spin–orbit coupling and zero-point motion are left out. Allowing for those, in our tests CAM-B3LYP's gaps were 1 to 3 eV too wide in semiconductors and main-group oxides, and LC-ωPBE's 4 to 5, reaching 5 and 7 with partly filled d shells. CAM-B3LYP was within about 1 eV in alkali halides and alkaline-earth fluorides. The DFT code gives the levels and the moments. Our own scripts find the band edges, taking levels between the k-mesh's points from a like hybrid of shorter range.", "caveats": ["Spin–orbit coupling, which is left out, may narrow this gap. In our tests on 266 insulators with bismuth, pooled over methods from PBE and r²SCAN to hybrids and G₀W₀, it took 0.45 eV off the gap in the median, and up to 1.7."]}, "notes": ["The DFT code calculated the crystal as relaxed in r²SCAN, with no atom moved, in CAM-B3LYP, which has 19% exact exchange at short range and 65% at long range, with parameters fitted to molecules."], "structure": {"origin_choice": 2, "cell": {"a": 3.916, "c": 9.035}, "sites": [["Bi", "2c", 0.25, 0.25, 0.3612], ["Cu", "2a", 0.75, 0.25, 0], ["O", "2b", 0.75, 0.25, 0.5], ["Se", "2c", 0.25, 0.25, 0.8276]], "relaxed_in": "r²SCAN", "starting_structure": "a calculated one from the Materials Project"}, "values": {"band_gap_by_CAM-B3LYP_in_eV": 3.54}, "notes_on_the_results": {"notes": ["Band gap (CAM-B3LYP): 3.54 eV, indirect, from a point near k = (0.19, 0.17, 0.01) to Γ. The least direct gap is 3.69 eV, at Z. Spin–orbit coupling, which is left out, may narrow this gap. In our tests on 266 insulators with bismuth, pooled over methods from PBE and r²SCAN to hybrids and G₀W₀, it took 0.45 eV off the gap in the median, and up to 1.7. r²SCAN's own gap is 0.56 eV, from a point near k = (0.19, 0.17, 0.01) to Z, and its least direct gap is 0.63 eV. Here k is in the reciprocal axes of the conventional cell."]}, "run_times": {"this_calculation": ["CAM-B3LYP single point (8 atoms, 147 k-points): 22 s on 16 vCPUs (AMD EPYC).", "The DFT code, double-range-separated hybrid single point with band energies (8 atoms, 147 k-points, bands at 8 k-points): 1.8 min on 16 vCPUs (Intel Xeon).", "Together these used 34 vCPU-minutes."]}}